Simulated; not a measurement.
{"formula": "CeNiScSe3", "space_group": "Cmcm", "property": "electric field gradients and quadrupole couplings", "method": {"name": "r²SCAN", "program": "our DFT code", "known_error": "In our tests on 74 crystals, none a known magnet or with a U, 83 quadrupole couplings lay typically 10% from the measured ones, but small ones can be far off, and in four salts with nearly degenerate d orbitals Fe's Mössbauer splittings were mostly 1.6 to 3 times too large."}, "notes": ["The gradients are for atoms at rest. Vzz is the tensor's principal value of largest size. A coupling is the size of eQVzz/h, for the isotope's tabulated quadrupole moment Q (Stone, IAEA, INDC(NDS)-0833, 2021). A site's number counts its element's sites in the structure's order.", "Spin–orbit coupling is left out, which can move the gradients at and beside Ce. In our tests it moved some heavy elements' by next to nothing, and Bi's in Bi₂Se₃ by over half.", "The gradient at Ni is less sure than the known error says. In our repeats of gradients over 0.3 × 10²¹ V/m² that passed our other checks, our DFT code's and VASP's sizes differed by over a quarter at 17 of 48 sites of Ni and 12 of 44 of Ir, against 4% of all others.", "The gradients are those of the magnetic state, whose order, uneven filling of the orbitals or slight distortion can give a site a gradient or an asymmetry that the structure's symmetry forbids. Where it makes a site's atoms differ, the largest is given. An NQR line leaves out the hyperfine field of that order, which would split it.", "The remaining notes are on the crystal's structure and ground state.", "r²SCAN leaves the 4f electron of trivalent Ce at the Fermi level, which can make an insulator a metal. A partly filled 4f shell has several states in r²SCAN, and a calculation can end in one that is up to 0.1 eV per atom above the lowest.", "r²SCAN can give a metal moments that are too large, or that the real one lacks, and can choose the wrong order."], "caution": "Some of these results are doubtful; see the notes after them.", "values": {"sites": {"Ce": {"Vzz_1e21_V_per_m2": null}, "Ni": {"Vzz_1e21_V_per_m2": 1.62, "asymmetry": 0.14, "isotope": "61Ni", "quadrupole_coupling_size_MHz": 6.35, "highest_NQR_line_MHz": 3.18}, "Sc": {"Vzz_1e21_V_per_m2": -1.36, "asymmetry": 0.58, "Vzz_axis": "towards a neighbouring Se", "isotope": "45Sc", "quadrupole_coupling_size_MHz": 7.24, "highest_NQR_line_MHz": 1.5}, "Se1": {"Vzz_1e21_V_per_m2": -6.2, "asymmetry": 0.28}, "Se2": {"Vzz_1e21_V_per_m2": 5.41, "asymmetry": 0.19}}}, "structure": {"cell": {"a": 3.921, "b": 12.902, "c": 9.959}, "sites": [["Ce", "4c", 0, 0.2513, 0.25], ["Ni", "4c", 0, 0.5282, 0.25], ["Sc", "4a", 0, 0, 0], ["Se", "4c", 0, 0.9236, 0.25], ["Se", "8f", 0, 0.3585, 0.5623]], "relaxed_in": "r²SCAN", "starting_structure": "a calculated one from the Open Quantum Materials Database"}, "ground_state": {"method": "r²SCAN", "program": "our DFT code", "energy_above_hull_meV_per_atom": 88, "magnetic_order": "ferromagnetic", "kind_of_order_is_decided_in_this_method": false}, "notes_on_the_results": {"notes": ["In 10²¹ V/m², Vzz comes out as −8.38 (asymmetry 0.67) at Ce. That isn't given as a value, since the f shell may be partly filled, and this calculation can't be relied on for which of its orbitals are filled.", "At Ni, Se1 and Se2, a coarser mesh of k-points may change the gradient by up to a quarter, or by 0.04 × 10²¹ V/m² where it is small.", "The remaining notes are on the crystal's structure and ground state.", "The magnetic order is undecided, since the lowest states are too close to rank with confidence.", "A distortion to a lower symmetry shifts atoms by up to 0.02 Å, which is averaged out in the structure that is given.", "The ground state's bands, in r²SCAN, touch or overlap only slightly, and that functional can close a real gap."]}, "run_times": {"this_property": ["Our DFT code, r²SCAN single point with electric field gradients, 2 runs (24 atoms, spin-polarised): 5.3 min (180 k-points) and 15 min (400 k-points) on 16 vCPUs (Intel Xeon)."]}}